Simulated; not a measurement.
{"formula": "RbTc2F11", "space_group": "Ibam", "property": "magnetic ground state among collinear orders", "method": {"name": "r²SCAN", "program": "dft", "known_error": "On insulators without a U in our tests, it told rightly whether a magnet has a net moment or is an antiferromagnet in 124 of 135, missed measured ordered moments by 0.4 μB on average, and gave an order to 9 of 22 that really have none. Its competing phases and elements may have used any of our builds. Put on one zero, their energies agreed within 0.13 meV per atom in nine of ten, but about one magnetic run in fifty ended in another state."}, "notes": ["The moments are spins alone, and a site's is that within a sphere whose radius is about 0.4 of its atom's shortest bond. That holds only a third to three quarters of a 4d or 5d ion's spin.", "A label such as F2 counts that element's sites, in the structure's order."], "caution": "Some of these results are doubtful; see the notes after them.", "values": {"magnetic_order": "antiferromagnetic", "kind_of_order_is_decided_in_this_method": true, "net_moment_μB_per_formula_unit": 0.0, "site_moments_μB": {"Tc": [1.05, -1.05], "F2": [0.13, -0.13], "F3": [0.04, -0.04], "F4": [0.04, -0.04]}, "list_of_orders": [{"order": "spins opposed in all of the Tc–Tc pairs at 4.05 Å, none at 4.87 Å and none at 5.99 Å", "energy_meV_per_magnetic_atom": -18.9}, {"order": "the ground state's order (spins opposed in all of the Tc–Tc pairs at 4.05 Å, none at 4.87 Å and all at 5.99 Å)", "energy_meV_per_magnetic_atom": -18.9}, {"order": "spins opposed in all of the Tc–Tc pairs at 4.05 Å, all at 4.87 Å and all at 5.99 Å", "energy_meV_per_magnetic_atom": -17.5}, {"order": "spins opposed in all of the Tc–Tc pairs at 4.05 Å, all at 4.87 Å and none at 5.99 Å", "energy_meV_per_magnetic_atom": -17.5}, {"order": "parallel spins", "energy_meV_per_magnetic_atom": 0}]}, "structure": {"cell": {"a": 9.195, "b": 9.851, "c": 11.071}, "sites": [["Rb", "4a", 0, 0, 0.25], ["Tc", "8j", 0.1244, 0.3315, 0], ["F", "4d", 0.5, 0, 0], ["F", "8j", 0.2673, 0.6723, 0], ["F", "16k", 0.0064, 0.2586, 0.1188], ["F", "16k", 0.241, 0.4089, 0.118]], "relaxed_in": "r²SCAN", "starting_structure": "a calculated one from the Alexandria database"}, "ground_state": {"method": "r²SCAN", "program": "dft", "energy_above_hull_meV_per_atom": 0}, "notes_on_the_results": {"notes": ["By their coarse meshes of k-points, the list's energies can be several meV off.", "The crystal's relaxation moved far from the starting structure.", "Spins are opposed in all of the Tc–Tc pairs at 4.03 Å and in none at 4.87 Å. The spins form alternating (100) layers, 2.3 Å apart. The pairs that F bridges at over 140° are Tc–F–Tc at 4.03 Å (180°), all opposed.", "This is the lowest state found from ten collinear starts. The list's distances and energies, per Tc, are from rougher runs with fewer k-points, on the structure relaxed from parallel spins. With the two compared states relaxed and with the full k-points, this state lies 19.7 meV per Tc below parallel spins. The list leaves out further states, from −8.6 up.", "Without a U, the gap in r²SCAN of a compound with moments on an open d shell can be several times too narrow."]}}